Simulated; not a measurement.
{"formula": "NiIrPt6", "space_group": "I4/mmm", "property": "magnetic moments under pressure", "method": {"name": "r²SCAN, from cells of slightly less and more volume with the shape and atoms relaxed, at 0 K", "program": "dft", "known_error": "In our tests of r²SCAN on three strongly magnetic metals, the net moment's fall with pressure was within 12% of the measured one in two of them, but three times too small in YFe₂, and in 29 crystals whose d ln m/d ln V was 1 or more, another meta-GGA found no magnetic order in half, and typically differed by a factor of two in the rest."}, "notes": ["The values leave out spin–orbit coupling.", "The remaining notes are on the crystal's structure and ground state.", "r²SCAN can give a metal moments that are too large, or that the real one lacks, and can choose the wrong order."], "caution": "Some of these results are doubtful; see the notes after them.", "structure": {"cell": {"a": 3.867, "c": 15.699}, "sites": [["Ni", "2a", 0, 0, 0], ["Ir", "2b", 0, 0, 0.5], ["Pt", "4e", 0, 0, 0.2517], ["Pt", "8g", 0, 0.5, 0.1185]], "relaxed_in": "r²SCAN", "starting_structure": "a calculated one from the Alexandria database"}, "values": {"log_moment_slope_with_log_volume": 1.48, "hydrostatic_bulk_modulus_GPa": 270}, "ground_state": {"method": "r²SCAN", "program": "dft", "energy_above_hull_meV_per_atom": 34, "magnetic_order": "ferromagnetic"}, "notes_on_the_results": {"notes": ["With 2% less and more volume (steps of 0.02 in ln V), and the shape and atoms relaxed, in the same magnetic order, the pressure changes by +5.70 and −5.12 GPa, which is a bulk modulus of 270 GPa. Each 1% of volume changes a by 0.32% and c by 0.36%.", "The integral of the spin density's size, which is 0.31 μB per atom, changes by −3.01% when squeezed and by +2.91% when stretched, so d ln m/d ln V is 1.48. The net moment changes by −0.068 and +0.065 μB per formula unit.", "Its elastic constants didn't settle whether the structure is mechanically stable, and these results are for it with its symmetry kept."]}, "run_times": {"this_property": ["r²SCAN relaxation in a fixed cell, 5 runs (8 atoms, 800 k-points, spin-polarised): from 20 s (1 step) to 27 s (3 steps) on 16 vCPUs (Intel Xeon), summing to 2.0 min."]}}